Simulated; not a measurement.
{"formula": "NbPdS2", "space_group": "P6_3/mmc", "property": "orbital make-up of the electronic states", "method": {"name": "r²SCAN, with Löwdin's projections of the states", "program": "our DFT code", "known_error": "In our tests on 61 crystals, our DFT code and VASP agreed within 0.05 eV on a centre and 1 point on a share nine times in ten, but another choice of orbitals often changes a share by 10 to 60% of itself, and typically moves a centre by 0.1 eV, or by 0.3 for an early metal's d and 0.7 for a metal's p."}, "notes": ["Our DFT code projects the states on free atoms' orbitals, made orthogonal by Löwdin's method, and our own script averages over energy, so counts and shares are approximate.", "A shell's centre is the mean energy of the middle 80% of its filled states, over all its element's atoms, and its marks are the means around their 10% and 90% points. Its count includes its share of the bonds, so a formally empty shell has one too.", "Energies are from the Fermi level, and states are counted down to −12 eV, or −17 for Nb 4d and S 3p. A shell may have gaps between its marks, so its centre is a mean and needn't be a level. Weight in a distant band can pull a mark far out, and the centre too.", "Densities of states are of both spins, and are converged to about 5%, except beside narrow peaks and in dips. Those at the Fermi level are averaged over about 0.1 eV, so beside a steep edge they take in its tail.", "The rest of the states lies in shells that aren't named, such as most elements' outer s, or in no orbital, as between the atoms. Most metals' empty p shells aren't projected on, so their neighbours' counts and shares take in part of that weight."], "values": {"filled_shells": {"Pd 4d": {"electrons_per_atom": 9.2, "centre_eV": -1.97, "lower_mark_eV": -4.1, "upper_mark_eV": -0.9}, "Nb 4d": {"electrons_per_atom": 4.2, "centre_eV": null, "lower_mark_eV": null, "upper_mark_eV": -0.4}, "S 3p": {"electrons_per_atom": 4.4, "centre_eV": -4.06, "lower_mark_eV": -6.1, "upper_mark_eV": -1.6}}, "states_at_the_fermi_level_per_eV_per_atom": 0.45, "mean_states_per_eV_per_atom_in_ranges_from_the_fermi_level": {"−1.5 to 0 eV": 0.92, "−0.3 to 0 eV": 0.55, "0 to 0.3 eV": 0.44, "0 to 1.5 eV": 0.21}, "shares_at_the_fermi_level_percent": {"Nb 4d": 39, "Pd 4d": 32, "S 3p": 18, "the rest": 12}, "states_at_the_fermi_level_per_eV_per_atom_of_its_element": {"Pd 4d": 0.58, "Nb 4d": 0.7, "S 3p": 0.16}}, "structure": {"cell": {"a": 3.277, "c": 15.456}, "sites": [["Pd", "2a", 0, 0, 0], ["Nb", "2c", "1/3", "2/3", 0.25], ["S", "4e", 0, 0, 0.148]], "relaxed_in": "r²SCAN", "starting_structure": "a calculated one from the Alexandria database"}, "ground_state": {"method": "r²SCAN", "program": "our DFT code", "energy_above_hull_meV_per_atom": 50, "magnetic_order": "none"}, "notes_on_the_results": {"notes": ["Part of Nb 4d lies far down, among the s bands, which pull its lower mark down to −9.2 eV, and can pull its centre too, which comes out at −3.05 eV, so neither is given as a value.", "Within 1.5 eV of the Fermi level the density of states, per eV and atom and averaged over about 0.1 eV, is highest (1.82) at −1.30 eV. It stays above half of that from −2.68 to −1.07 eV, which reaches beyond those 1.5 eV. Unaveraged, it is under 0.002, as in a gap or a very light band, from about +0.63 to +0.93 eV."]}, "run_times": {"this_property": ["Our DFT code, r²SCAN single point with density of states (8 atoms, 432 k-points, 2,645-point k-mesh for the density of states): 34 s on 4 vCPUs (Intel Xeon)."]}}